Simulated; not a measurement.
{"defect": "Sn in place of Ga", "place": "1.8 Å into the amorphous InGa₃Zn₂O₈ from interface 1, amorphous InGa₃Zn₂O₈ under amorphous HfO₂", "stack": "amorphous HfO₂ on amorphous InGa₃Zn₂O₈", "series": ["Sn on the Ga site of amorphous InGa₃Zn₂O₈ in a stack of amorphous HfO₂ on amorphous InGa₃Zn₂O₈, by its depth at interface 1, amorphous InGa₃Zn₂O₈ under amorphous HfO₂"], "model": "The clean cell has 260 atoms and is 11.0 × 11.0 Å in the plane. It repeats 14 Å of amorphous InGa₃Zn₂O₈ and 12 Å of amorphous HfO₂, with no vacuum. The periodic stack has 14 Å of amorphous InGa₃Zn₂O₈ and 12 Å of amorphous HfO₂, with two abrupt interfaces and no hydrogen. Both glasses were melted and quenched together, with walls to keep their cations from mixing, on the learned potential NEP89, and then annealed on the learned potential PET-MAD, while a restraint kept the layers from polarising along the normal. This one was chosen from 8 that r²SCAN relaxed, by their energies, gaps, built-in fields and odd coordinations. It was quenched as InGaZnO₄, and Ga then replaced half of the In, evenly in depth and on the sites with fewer neighbours. r²SCAN aged it by keeping whichever of 601 local disturbances lowered it, and relaxed its atoms and its period at a fixed area. The glass rearranged on that replacement, with atoms moving by up to 2.3 Å, so a site may have other neighbours than in the InGaZnO₄ stack. It is one model of many possible local structures.", "method": "Plane-wave PAW DFT in our DFT code, with waves that fade out about a cutoff of 510 eV and end at 561, the one k-point (¼, ¼, ¼) and 0.01 eV of Gaussian smearing. The meta-GGA r²SCAN and the screened hybrid HSE06 each relaxed all the atoms, at a fixed lattice. The learned potential PET-MAD, which knows no charge, relaxed 42 starts near this site and proposed 10 forms. Rough neutral single points, and then the relaxed states' orbitals, suggested which charges could be stable with the Fermi level between about 0.0 and 4.5 eV on HSE06's scale below. No charge past ±4 was tried, nor past ±2 in a cell that differs from the clean one only by an O atom or an added H. r²SCAN relaxed the likeliest forms, and some that were built by rule, with the charge +1 or 0. In each charge that it held, it also relaxed any new form among the lowest two that another learned potential found from those forms and 32 or more distortions. That search had two rounds, whose starts and forms are counted together, repeats included. The second had more and other distortions, and handed up to twice as many forms to r²SCAN. HSE06 relaxed the lowest of them and further starts, with the charge +1, 0 or −1. Each charge's lowest state was then solved again, in every functional, with a free spin and a search for lower electronic states. A charge counts only if it stays at the defect. Its periodic images are removed by this study's own solution of Komsa and Pasquarello's model, with a Gaussian charge and a fitted dipole between layers of calculated permittivity, lined up at the far atoms. As a check, HSE06 relaxed each state again in a cell of twice the area, without that search. A layer's band edges are calculated apart, in the same functional on a k-mesh, and lined up by the potential at its inner atoms. They are the bulk material's, and lack a thin layer's confinement, though a monolayer's are those of the lone sheet. A crystal's have r²SCAN's shift from spin–orbit coupling, which nothing else has, and a glass's lie in the tails of its bands. No energy has vibrations or temperature.", "known_errors": "Against 10 measured levels of dangling bonds at Si and SiC under SiO₂, HSE06 was 0.58 eV off on average (28% of the gap). That failed our check, as it did no better between like cases than predicting no change. On Si its +1/0 levels were on average 0.31 eV too low (28%), and its 0/−1 levels 0.13 eV too high (12%). On SiC those of a C adatom over a second-layer C, which may not be the measured centre, were 2.01 eV too high (62%). Against 46 measured levels of main-group defects in bulk crystals, placed in the middle of such stacks' channels, HSE06 gave a value for 43, and was 0.13 eV off on average (7% of the gap). That missed our marks, but beat predicting no change between like cases. Against 24 measured levels of transition metals placed likewise, HSE06 was 0.18 eV off on average (13% of the gap). That passed our check. Against 9 measured levels in insulators, which are less surely assigned, HSE06 gave a value for 7, and was 0.54 eV off on average (8% of the insulator's calculated gap), mostly too low. That missed our marks, but beat predicting no change between like cases. Against 36 measured valence offsets at insulators, HSE06 was 0.73 eV off on average (36% of their size), mostly too low. That missed our marks, but beat predicting no change between like cases. HSE06's isotropic hyperfine couplings were a median of 22% from 9 measured ones. That missed our marks, but beat predicting no change between like cases. A 4×4 k-mesh moved r²SCAN's formation energies of seven defects by up to 0.03 eV (about 1%) in a stack on Si that is 12 Å wide, and a Si vacancy's by 0.18 eV (about 5%) in one of 11 Å. The search for forms had one round unless the method says two, and it can miss a lower one, above all in a glass. After one round, a harder search put some charge over 0.1 eV lower in r²SCAN in 18 of 70 random defects, by 0.55 eV on average (19% of those formation energies) and up to 1.3. After two, a third round did so in 8 of 50 others, by 0.47 eV on average (23% of those formation energies) and up to 1.0. A state with fewer than two unpaired electrons had our DFT code's light search for lower electronic states, and its standard one lowered none of 180 such states. In 139 defects, VASP's r²SCAN levels on the same structures differed by 0.02 eV on average (0.8% of the first layer's HSE06 gap).", "notes": ["In charge +1 the atoms ended in different forms in HSE06 and r²SCAN, so part of their difference is one of structure.", "In a cell of twice the area, charge −1 relaxed to other bonds, which is part of its change there.", "A level within about 1 eV of an edge of amorphous InGa₃Zn₂O₈ may be that of a carrier which the glass traps by itself, beside the defect.", "In HSE06 the valence band of amorphous HfO₂ reaches into the gap of amorphous InGa₃Zn₂O₈, to 0.51 eV, so a level or a Fermi level under that lies in that band.", "At a level outside the gap of amorphous InGa₃Zn₂O₈, one of the two charges would in time give its carrier to those bands. It stays at the defect here, since this thin cell's gap is wider or its own atoms hold it."], "conventions": "Edges, levels and orbitals count from each functional's own valence edge of amorphous InGa₃Zn₂O₈, where that layer comes nearest to the defect. A formation energy has the Fermi level there, and exchanges atoms with grey Sn and α-Ga. A solid element has its r²SCAN structure, a dense k-mesh, and no spin unless it's Cr, Mn, Fe, Co or Ni. A hybrid's energy for a metal is a doubtful zero, as the program often warned there of an unstable state, and its search lowered Co and Ni by 0.1 to 0.3 eV an atom. Atoms keep their numbers in the clean stack. The near atoms' places count from the defect's centre, with z across the layers. Each is at its periodic image nearest that, so a bond may cross the cell's edge. An IAO charge is an atom's charge in our DFT code's intrinsic atomic orbitals. A distortion includes any shift of whole layers against each other, which so small a cell can exaggerate.", "the_site_in_the_clean_stack_in_HSE06": {"atoms": [{"atom": "Ga21", "bonds_angstrom": ["O 1.812", "O 1.911", "O 1.940", "O 1.971", "O 2.027"], "iao_charge": 1.03}]}, "band_edges_eV": {"HSE06": {"amorphous InGa₃Zn₂O₈": {"valence": 0.0, "conduction": 2.86}, "amorphous HfO₂": {"valence": 0.51, "conduction": 6.06}}, "HISS": {"amorphous InGa₃Zn₂O₈": {"valence": 0.0, "conduction": 3.81}, "amorphous HfO₂": {"valence": 0.54, "conduction": 6.9}}, "TASK": {"amorphous InGa₃Zn₂O₈": {"valence": 0.0, "conduction": 2.71}, "amorphous HfO₂": {"valence": 0.37, "conduction": 5.69}}, "r²SCAN": {"amorphous InGa₃Zn₂O₈": {"valence": 0.0, "conduction": 1.71}, "amorphous HfO₂": {"valence": 0.4, "conduction": 4.84}}}, "lowest held charges as the Fermi level rises through the gap of amorphous InGa₃Zn₂O₈": {"HSE06": ["+1"], "HISS": ["+1"], "TASK": ["+1"], "r²SCAN": ["+1"]}, "charge_transition_levels": [{"charges": "+1/0", "eV": {"HSE06": 3.65, "HISS": 4.4, "TASK": 2.96}, "against amorphous InGa₃Zn₂O₈": {"over the conduction edge": ["HSE06", "HISS", "TASK"]}, "in_HSE06": {"both_charges_can_be_the_lowest": false, "mass_weighted_distortion_angstrom_root_u": 4.3, "from the edges of amorphous InGa₃Zn₂O₈, eV": {"over_valence": 3.65, "under_conduction": -0.79}, "from the edges of amorphous HfO₂, eV": {"over_valence": 3.14, "under_conduction": 2.41}, "at the fixed atoms of charge 0": {"vertical_level_eV": 2.43, "relaxation_energy_eV": 1.22}, "eV in a cell of twice the area": 3.7}}, {"charges": "+1/−1", "eV": {"HSE06": 3.49, "HISS": 4.21, "TASK": 2.78}, "against amorphous InGa₃Zn₂O₈": {"over the conduction edge": ["HSE06", "HISS", "TASK"]}, "in_HSE06": {"both_charges_can_be_the_lowest": true, "mass_weighted_distortion_angstrom_root_u": 12.6, "note": "The two charges differ in their bonds, so the distortion and any relaxation energy include that rebonding, which may have a barrier.", "from the edges of amorphous InGa₃Zn₂O₈, eV": {"over_valence": 3.49, "under_conduction": -0.63}, "from the edges of amorphous HfO₂, eV": {"over_valence": 2.99, "under_conduction": 2.57}, "eV in a cell of twice the area": 3.47}}, {"charges": "0/−1", "eV": {"HSE06": 3.34, "HISS": 4.01, "TASK": 2.6}, "against amorphous InGa₃Zn₂O₈": {"over the conduction edge": ["HSE06", "HISS"], "in the gap": ["TASK"]}, "in_HSE06": {"both_charges_can_be_the_lowest": false, "mass_weighted_distortion_angstrom_root_u": 9.5, "note": "The two charges differ in their bonds, so the distortion and any relaxation energy include that rebonding, which may have a barrier.", "from the edges of amorphous InGa₃Zn₂O₈, eV": {"over_valence": 3.34, "under_conduction": -0.48}, "from the edges of amorphous HfO₂, eV": {"over_valence": 2.83, "under_conduction": 2.72}, "at the fixed atoms of charge −1": {"vertical_level_eV": 2.14, "relaxation_energy_eV": 1.2}, "eV in a cell of twice the area": 3.24}}], "U = E(q+1) + E(q−1) − 2E(q), in eV, by q": {"0": {"HSE06": -0.31, "HISS": -0.39, "TASK": -0.36}}, "charge_states": [{"charge": "+1", "formation_energy_eV": {"HSE06": -1.51, "HISS": -2.07, "r²SCAN": -0.8}, "in_HSE06": {"net_spin_moment_mu_B": 0, "atoms": [{"atom": "Sn261", "bonds_angstrom": {"O85": 1.929, "O197": 2.004, "O213": 2.024, "O251": 2.056, "O227": 2.058}, "iao_charge": 1.71}], "new_bonds_angstrom": {"O85–Sn261": 1.93, "O197–Sn261": 2.0, "O213–Sn261": 2.02, "O227–Sn261": 2.06, "O251–Sn261": 2.06}, "largest_move_of_a_host_atom_angstrom": {"within 5 Å": 0.19, "beyond": 0.13}, "included_correction_for_periodic_images_eV": 0.07, "near_atoms_angstrom": {"Sn261": [-0.09, -0.03, -0.15], "O85": [-0.62, -0.64, 1.61], "O213": [-0.44, 1.9, 0.34], "O197": [0.78, 0.46, -1.88], "O227": [-0.03, -2.01, -0.7], "O251": [-1.74, 0.03, -1.37], "O82": [2.71, 0.72, 0.0], "Zn41": [-2.56, -0.78, 1.34], "O237": [2.32, -1.45, 1.53], "Zn60": [2.19, 1.64, 1.65], "Zn57": [0.72, -1.45, 2.79], "Ga20": [2.56, -0.19, -1.96], "Ga29": [-0.8, 0.59, -3.09], "Ga33": [0.1, 3.2, -0.86], "In26": [-1.9, -2.17, -1.72], "O72": [0.71, 1.9, 2.88], "Ga12": [1.39, -3.0, -1.23]}}, "change of HSE06's formation energy in a cell of twice the area, eV": -0.06}, {"charge": "0", "formation_energy_eV": {"HSE06": 2.14, "HISS": 2.33}, "in_HSE06": {"net_spin_moment_mu_B": 1, "atoms": [{"atom": "Sn261", "bonds_angstrom": {"O85": 1.985, "O197": 2.113, "O227": 2.131, "O213": 2.139, "O251": 2.142}, "iao_charge": 1.35}], "new_bonds_angstrom": {"O85–Sn261": 1.99, "O197–Sn261": 2.11, "O213–Sn261": 2.14, "O227–Sn261": 2.13, "O251–Sn261": 2.14}, "largest_move_of_a_host_atom_angstrom": {"within 5 Å": 0.3, "beyond": 0.1}, "hirshfeld_spins": {"Sn261": 0.33, "O85": 0.11, "O197": 0.09, "Zn60": 0.07}, "hyperfine_couplings_MHz": [{"atom": "Sn261", "isotope": "Sn-119", "isotropic": -10089.2, "principal_values": [-10461.2, -9916.5, -9889.9]}, {"atom": "O197", "isotope": "O-17", "isotropic": -108.0, "principal_values": [-135.9, -94.4, -93.9]}, {"atom": "O85", "isotope": "O-17", "isotropic": -70.8, "principal_values": [-110.7, -51.1, -50.6]}, {"atom": "O82", "isotope": "O-17", "isotropic": -80.2, "principal_values": [-99.6, -71.0, -70.0]}], "localised_orbitals": [{"eV": 2.84, "spin": "up", "filling": 1.0, "share_on_the_near_atoms": 0.84, "largest_shares": {"Sn261": 0.29, "O85": 0.1, "O197": 0.09, "O82": 0.08}}], "included_correction_for_periodic_images_eV": 0.0, "near_atoms_angstrom": {"Sn261": [0.0, 0.0, 0.0], "O85": [-0.75, -0.72, 1.69], "O197": [0.82, 0.51, -1.88], "O227": [-0.04, -2.03, -0.66], "O213": [-0.71, 1.99, 0.35], "O251": [-1.69, 0.02, -1.31], "Zn41": [-2.63, -0.78, 1.31], "O82": [2.97, 0.78, -0.06], "Zn60": [2.16, 1.56, 1.58], "O237": [2.37, -1.42, 1.54], "Ga29": [-0.74, 0.58, -3.03], "Ga20": [2.59, -0.15, -1.9], "Zn57": [0.66, -1.51, 2.78], "Ga33": [0.05, 3.2, -0.84], "In26": [-1.88, -2.15, -1.67], "O72": [0.67, 1.9, 2.83], "Ga12": [1.39, -2.97, -1.21]}}, "change of HSE06's formation energy in a cell of twice the area, eV": -0.01}, {"charge": "−1", "formation_energy_eV": {"HSE06": 5.48, "HISS": 6.34}, "in_HSE06": {"net_spin_moment_mu_B": 0, "atoms": [{"atom": "Sn261", "bonds_angstrom": {"O85": 2.038, "O227": 2.166, "O251": 2.285, "O197": 2.295, "O213": 2.394, "Zn60": 2.695}, "iao_charge": 1.0}, {"atom": "Zn57", "bonds_angstrom": {"O85": 1.897, "O73": 1.977, "O193": 2.067, "O117": 2.083}, "bond_angles_degrees": [83.6, 84.6, 94.0, 95.3, 116.7, 158.4], "iao_charge": 1.52, "iao_charge_in_the_clean_stack": 1.52}, {"atom": "O237", "bonds_angstrom": {"Ga15": 1.866, "Hf144": 1.988}, "bond_angles_degrees": [101.9], "iao_charge": -0.86, "iao_charge_in_the_clean_stack": -0.95}], "new_bonds_angstrom": {"Zn57–O117": 2.08, "Zn60–Sn261": 2.69, "O73–Hf164": 2.49, "O85–Sn261": 2.04, "Hf178–O242": 2.44, "O197–Sn261": 2.29, "O213–Sn261": 2.39, "O227–Sn261": 2.17, "O251–Sn261": 2.28}, "broken_bonds_angstrom": {"Zn57–O237": 2.8}, "largest_move_of_a_host_atom_angstrom": {"within 5 Å": 0.9, "beyond": 0.37}, "localised_orbitals": [{"eV": 2.52, "spin": "both", "filling": 1.0, "share_on_the_near_atoms": 0.87, "largest_shares": {"Sn261": 0.27, "Zn60": 0.12, "O85": 0.11, "O197": 0.09}}], "included_correction_for_periodic_images_eV": 0.07, "near_atoms_angstrom": {"Sn261": [0.16, 0.0, 0.22], "O251": [-1.61, 0.01, -1.23], "O227": [0.04, -2.01, -0.57], "O85": [-0.83, -0.87, 1.77], "O197": [0.91, 0.46, -1.9], "O213": [-0.96, 2.11, 0.4], "Zn60": [2.05, 1.45, 1.48], "Ga29": [-0.64, 0.53, -2.94], "Zn41": [-2.66, -0.78, 1.29], "O237": [2.48, -1.45, 1.39], "In26": [-1.79, -2.13, -1.61], "Ga33": [0.01, 3.17, -0.78], "Ga20": [2.67, -0.15, -1.88], "O82": [3.2, 0.77, -0.16], "O72": [0.55, 1.92, 2.86], "Ga12": [1.43, -2.96, -1.2], "Zn57": [0.19, -2.01, 2.9], "Ga15": [4.03, -0.82, 0.57], "O73": [-0.45, -1.16, 4.57], "Hf144": [3.03, -3.27, 1.98], "O193": [1.86, -2.86, 3.75], "O117": [-0.77, -3.71, 3.63]}}, "change of HSE06's formation energy in a cell of twice the area, eV": -0.11}], "charges_tried_and_not_held": {"r²SCAN": {"0": "an electron lay in the stack's own empty states, wholly or in part"}}, "agreement_of_the_functionals": {"formation_energies_of_one_sign": "3 of 3"}, "run_times": ["r²SCAN relaxation in our DFT code (260 atoms): 227 s on 16 vCPUs (AMD EPYC).", "search of the defect's forms with the learned potential PET-MAD, 2 runs (260 atoms): 264 to 281 s each on 16 vCPUs (AMD EPYC).", "r²SCAN single point with a search for lower states in our DFT code (260 atoms): 201 s on 32 vCPUs (AMD EPYC).", "r²SCAN rough single points on the proposed forms in our DFT code, 2 runs (260 atoms): 74 to 290 s each on 16 vCPUs (AMD EPYC 9755, Intel Xeon 6975P-C).", "r²SCAN relaxation in our DFT code, 8 runs (260 atoms): 16 to 32 s each on one H100.", "relaxations with a learned potential, and not DFT, 2 runs (260 atoms): 10 to 23 s each on one shared H100.", "r²SCAN single point with a search for lower states in our DFT code (260 atoms): 18 s on one H100.", "HSE06 relaxation in our DFT code (260 atoms): 405 s on 32 vCPUs (AMD EPYC).", "HSE06 single point with a search for lower states in our DFT code (260 atoms): 1,134 s on 32 vCPUs (AMD EPYC).", "HSE06 relaxation in our DFT code, 8 runs (260 to 520 atoms): 26 to 114 s each on one H100.", "HSE06 single point with a search for lower states in our DFT code, 5 runs (260 atoms): 66 to 94 s each on one H100.", "HISS single point with a search for lower states in our DFT code, 3 runs (260 atoms): 91 to 100 s each on one H100.", "HISS single point with a search for lower states in our DFT code (260 atoms): 1,857 s on 32 vCPUs (Intel Xeon).", "TASK single point with a search for lower states in our DFT code, 3 runs (260 atoms): 18 to 42 s each on one H100.", "TASK single point with a search for lower states in our DFT code (260 atoms): 219 s on 32 vCPUs (AMD EPYC).", "HSE06 relaxation in our DFT code (520 atoms): 54 s on one H200."]}